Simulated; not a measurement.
{"formula": "Ti3Co20B6", "space_group": "Fm-3m", "property": "Raman spectrum", "method": {"name": "harmonic modes at Γ, from force constants by displacements in r²SCAN", "program": "The DFT code, with our own scripts for the modes and their symmetries", "known_error": "In our tests on 8 metals, half of 23 measured Raman lines were met within 2.1%, but three were 13 to 15% off."}, "notes": ["Only a few kinds of bond are examined in naming a mode's motion, so it may also stretch others.", "The lines' areas aren't calculated.", "Scattering by magnons is left out.", "The k-points can move a metal's low modes far: in our tests a denser mesh raised one by half in one metal, and made a large imaginary one real in another.", "The remaining notes are on the crystal's structure and ground state.", "r²SCAN puts the magnetic metals Cr, Fe and Co too low in energy beside many of their compounds, so one that has been made can seem unstable, most of all where that element is among its competing phases.", "r²SCAN can give a metal moments that are too large, or that the real one lacks, and can choose the wrong order."], "caution": "Some of these results are doubtful; see the notes after them.", "structure": {"cell": {"a": 10.459}, "sites": [["Ti", "4a", 0, 0, 0], ["Ti", "8c", 0.25, 0.25, 0.25], ["Co", "32f", 0.383, 0.383, 0.383], ["Co", "48h", 0, 0.1735, 0.1735], ["B", "24e", 0.2686, 0, 0]], "relaxed_in": "r²SCAN", "starting_structure": "a calculated one from the Materials Project"}, "values": {"lines_allowed_by_symmetry": 13, "strongest_line_cm-1": null, "strongest_line_percent_of_area": null, "strongest_line_efficiency_1e-9_per_cm_per_sr": null, "total_efficiency_1e-9_per_cm_per_sr": null, "lines": [{"frequency_cm-1": 158, "symmetry": "T2g", "kinetic_energy_and_motion": "Co 73%, Ti 27%"}, {"frequency_cm-1": 196, "symmetry": "Eg", "kinetic_energy_and_motion": "Co 89%"}, {"frequency_cm-1": 202, "symmetry": "T2g", "kinetic_energy_and_motion": "Co 91%"}, {"frequency_cm-1": 245, "symmetry": "T2g", "kinetic_energy_and_motion": "Co 61%, Ti 38%"}, {"frequency_cm-1": 257, "symmetry": "A1g", "kinetic_energy_and_motion": "Co 95%"}, {"frequency_cm-1": 283, "symmetry": "T2g", "kinetic_energy_and_motion": "Co 72%, Ti 26%"}, {"frequency_cm-1": 302, "symmetry": "Eg", "kinetic_energy_and_motion": "Co 99%"}, {"frequency_cm-1": 307, "symmetry": "Eg", "kinetic_energy_and_motion": "Co 98%"}, {"frequency_cm-1": 309, "symmetry": "T2g", "kinetic_energy_and_motion": "Co 100%"}, {"frequency_cm-1": 330, "symmetry": "A1g", "kinetic_energy_and_motion": "Co 97%"}, {"frequency_cm-1": 452, "symmetry": "A1g", "kinetic_energy_and_motion": "B 92%; stretches Co–B"}, {"frequency_cm-1": 484, "symmetry": "Eg", "kinetic_energy_and_motion": "B 86%; stretches Co–B"}, {"frequency_cm-1": 562, "symmetry": "T2g", "kinetic_energy_and_motion": "B 97%; stretches Co–B"}], "optical_modes_by_where_symmetry_allows_them": {"Raman": "3A1g + 4Eg + 6T2g", "infrared": "8T1u", "neither Raman nor infrared": "A2g + 2A2u + 2Eu + 4T1g + 4T2u"}}, "ground_state": {"method": "r²SCAN", "program": "dft", "energy_above_hull_meV_per_atom": 77, "magnetic_order": "ferromagnetic"}, "notes_on_the_results": {"notes": ["In r²SCAN the crystal has no gap, so any laser would be in resonance.", "A separate calculation of its harmonic spectrum, by frozen waves, found no imaginary mode at its own wavevectors."]}, "run_times": {"this_property": ["r²SCAN finite-difference Γ-point phonons with their ground state (29 atoms, 7×7×7 k-mesh, spin-polarised): 58 min on 16 vCPUs (Intel Xeon)."]}}